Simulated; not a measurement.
{"formula": "La6UO12", "space_group": "R-3", "property": "band gap", "method": {"name": "HSE06, without phonons or spin–orbit coupling, but for the values that name the coupling", "program": "dft", "known_error": "In our three tests on gaps that end in an empty f level, HSE06 without spin–orbit coupling lay 0 to 1.1 eV above the measured optical gap."}, "notes": ["HSE06's band edges were sought on its k-mesh, at points where the ground state's bands lie at or near their edges, and where its own levels pointed to a narrower gap. So a place that symmetry doesn't fix is usually taken from those bands, and is only rough.", "The change that spin–orbit coupling makes to the gap is from HSE06 made self-consistent with it.", "Coordinates of k are in the reciprocal axes of the conventional cell."], "values": {"band_gap_eV": 3.74, "gap_type": "indirect, but nearly direct", "valence_top_at": "near k = (0.78, −0.49, 0.3)", "conduction_bottom_at": "zone-boundary point k = (0, 1, 0.5)", "least_direct_gap_eV": 3.76, "least_direct_gap_at": "near k = (0.78, −0.49, 0.3)", "band_gap_with_spin_orbit_eV": 3.61, "least_direct_gap_with_spin_orbit_eV": 3.63}, "structure": {"cell": {"a": 10.479, "c": 9.994}, "sites": [["La", "18f", 0.0437, 0.2533, 0.6465], ["U", "3a", 0, 0, 0], ["O", "18f", 0.0351, 0.2255, 0.4025], ["O", "18f", 0.0404, 0.1892, 0.8934]], "relaxed_in": "r²SCAN", "starting_structure": "a calculated one from the Materials Project"}, "ground_state": {"method": "r²SCAN", "program": "dft", "energy_above_hull_meV_per_atom": 0, "band_gap_eV": 2.22, "band_gap_with_spin_orbit_eV": 2.11, "magnetic_order": "none"}, "run_times": {"this_property": ["HSE06 single point with band energies, 2 runs (19 atoms, bands at 3 k-points): 44 s (3×3×3 k-mesh) and 4.4 min (54 k-points) on 16 vCPUs.", "HSE06+SOC single point with band energies (19 atoms, 3×3×3 k-mesh, bands at 3 k-points): 3.5 min on 32 vCPUs (AMD EPYC).", "Together these used 3.2 vCPU-hours."]}}